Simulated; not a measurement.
{"series": "A free film of a compound in the phase polar orthorhombic (Pca2₁) with (101) faces, 4 layers of cations thick, at its crystal's own lattice, with 1 × (F⁻ added on the polarisation's positive face and O replaced by F on its negative one) in the cell", "what_changes": "the compound", "about": "These values are gathered from the members' own records, and the series may have further members that aren't given here. A pair of members is compared in the methods that have both. The methods disagree on it if two put it in opposite orders, each by more than any stated margin, and it's otherwise too close to tell if one is within that margin. Signs are counted likewise. A percentage is null where the mean size is within the margin. Agreement between methods doesn't show that they're right.", "quantities": [{"quantity": "the mean surface energy of its two faces, against free HF and H2O at 0 K, in J/m²", "methods_and_checks": ["Single points, in VASP unless another code is named, on r²SCAN+rVV10 structures that the learned potential PET-MAD searched, at 0 K with static nuclei. One-shot HSE06 is HSE06's energy and levels on r²SCAN+rVV10's orbitals, without self-consistency. It hasn't been checked against measurements. A search with twice the effort, from another seed, found a lower form, by over 0.02 J/m², in 3 of 34 films with an ending or moved ions that keep their phase. The largest gain was 0.09 J/m², or 8% of their mean surface energy. The records give the forms so found, but a film with no such start may have missed as much."], "members": [{"member": "HfO2", "note": "The bare film that its change counts from is only metastable, 0.19 J/m² over one that has left the phase, in r²SCAN+rVV10. Its polar shift is only rough, and can be off by up to 40% of the crystal's. It's taken from its middle cations' bonded anions alone, as the film is too thin or too rearranged for their whole cages.", "r²SCAN+rVV10": 1.363, "r²SCAN": 1.12, "PBEsol": 1.048, "LDA": 1.247, "one-shot HSE06": 0.994, "HSE06": 0.988}, {"member": "ZrO2", "note": "The bare film that its change counts from is only metastable, 0.19 J/m² over one that has left the phase, in r²SCAN+rVV10. Its polar shift is only rough, and can be off by up to 40% of the crystal's. It's taken from its middle cations' bonded anions alone, as the film is too thin or too rearranged for their whole cages.", "r²SCAN+rVV10": 1.216, "r²SCAN": 0.994, "PBEsol": 0.936, "LDA": 1.133, "one-shot HSE06": 0.895, "HSE06": 0.892}, {"member": "Hf0.5Zr0.5O2", "note": "The bare film that its change counts from is only metastable, 0.17 J/m² over one that has left the phase, in r²SCAN+rVV10. Its polar shift is only rough, and can be off by up to 40% of the crystal's. It's taken from its middle cations' bonded anions alone, as the film is too thin or too rearranged for their whole cages.", "r²SCAN+rVV10": 1.257, "r²SCAN": 1.025, "PBEsol": 0.968, "LDA": 1.172, "one-shot HSE06": 0.922, "HSE06": 0.918}], "agreement": {"margin": 0.02, "all methods": {"on_each_member's_sign": {"agree": 3, "disagree": 0}, "on_each_pair's_order": {"agree": 3, "disagree": 0}}, "r²SCAN against r²SCAN+rVV10": {"on_each_member's_sign": {"agree": 3, "disagree": 0}, "on_each_pair's_order": {"agree": 3, "disagree": 0}, "mean_difference": -0.232, "mean_absolute_difference_as_percent_of_the_mean_size": 18.2, "mean_absolute_difference_in_changes_between_members_as_percent_of_their_mean_size": 14.3}, "PBEsol against r²SCAN+rVV10": {"on_each_member's_sign": {"agree": 3, "disagree": 0}, "on_each_pair's_order": {"agree": 3, "disagree": 0}, "mean_difference": -0.295, "mean_absolute_difference_as_percent_of_the_mean_size": 23.0, "mean_absolute_difference_in_changes_between_members_as_percent_of_their_mean_size": 23.8}, "LDA against r²SCAN+rVV10": {"on_each_member's_sign": {"agree": 3, "disagree": 0}, "on_each_pair's_order": {"agree": 3, "disagree": 0}, "mean_difference": -0.0947, "mean_absolute_difference_as_percent_of_the_mean_size": 7.4, "mean_absolute_difference_in_changes_between_members_as_percent_of_their_mean_size": 22.4}, "one-shot HSE06 against r²SCAN+rVV10": {"on_each_member's_sign": {"agree": 3, "disagree": 0}, "on_each_pair's_order": {"agree": 3, "disagree": 0}, "mean_difference": -0.342, "mean_absolute_difference_as_percent_of_the_mean_size": 26.7, "mean_absolute_difference_in_changes_between_members_as_percent_of_their_mean_size": 32.7}, "HSE06 against r²SCAN+rVV10": {"on_each_member's_sign": {"agree": 3, "disagree": 0}, "on_each_pair's_order": {"agree": 3, "disagree": 0}, "mean_difference": -0.346, "mean_absolute_difference_as_percent_of_the_mean_size": 27.1, "mean_absolute_difference_in_changes_between_members_as_percent_of_their_mean_size": 34.7}}}, {"quantity": "the film's energy over the compound's usual crystal, against free HF and H2O at 0 K, in meV per cation", "methods_and_checks": ["Single points, in VASP unless another code is named, on r²SCAN+rVV10 structures that the learned potential PET-MAD searched, at 0 K with static nuclei. One-shot HSE06 is HSE06's energy and levels on r²SCAN+rVV10's orbitals, without self-consistency. It hasn't been checked against measurements. A search with twice the effort, from another seed, found a lower form, by over 0.02 J/m², in 3 of 34 films with an ending or moved ions that keep their phase. The largest gain was 0.09 J/m², or 8% of their mean surface energy. The records give the forms so found, but a film with no such start may have missed as much."], "members": [{"member": "HfO2", "note": "The bare film that its change counts from is only metastable, 0.19 J/m² over one that has left the phase, in r²SCAN+rVV10. Its polar shift is only rough, and can be off by up to 40% of the crystal's. It's taken from its middle cations' bonded anions alone, as the film is too thin or too rearranged for their whole cages.", "r²SCAN+rVV10": 819.1, "r²SCAN": 697.6, "PBEsol": 655.3, "LDA": 757.0, "one-shot HSE06": 636.3, "HSE06": 633.3}, {"member": "ZrO2", "note": "The bare film that its change counts from is only metastable, 0.19 J/m² over one that has left the phase, in r²SCAN+rVV10. Its polar shift is only rough, and can be off by up to 40% of the crystal's. It's taken from its middle cations' bonded anions alone, as the film is too thin or too rearranged for their whole cages.", "r²SCAN+rVV10": 738.6, "r²SCAN": 624.9, "PBEsol": 593.6, "LDA": 695.5, "one-shot HSE06": 580.2, "HSE06": 578.9}, {"member": "Hf0.5Zr0.5O2", "note": "The bare film that its change counts from is only metastable, 0.17 J/m² over one that has left the phase, in r²SCAN+rVV10. Its polar shift is only rough, and can be off by up to 40% of the crystal's. It's taken from its middle cations' bonded anions alone, as the film is too thin or too rearranged for their whole cages.", "r²SCAN+rVV10": 760.6, "r²SCAN": 643.4, "PBEsol": 611.3, "LDA": 716.4, "one-shot HSE06": 595.7, "HSE06": 593.9}], "agreement": {"margin": 3.0, "all methods": {"on_each_member's_sign": {"agree": 3, "disagree": 0}, "on_each_pair's_order": {"agree": 3, "disagree": 0}}, "r²SCAN against r²SCAN+rVV10": {"on_each_member's_sign": {"agree": 3, "disagree": 0}, "on_each_pair's_order": {"agree": 3, "disagree": 0}, "mean_difference": -117.0, "mean_absolute_difference_as_percent_of_the_mean_size": 15.2, "mean_absolute_difference_in_changes_between_members_as_percent_of_their_mean_size": 9.7}, "PBEsol against r²SCAN+rVV10": {"on_each_member's_sign": {"agree": 3, "disagree": 0}, "on_each_pair's_order": {"agree": 3, "disagree": 0}, "mean_difference": -153.0, "mean_absolute_difference_as_percent_of_the_mean_size": 19.8, "mean_absolute_difference_in_changes_between_members_as_percent_of_their_mean_size": 23.4}, "LDA against r²SCAN+rVV10": {"on_each_member's_sign": {"agree": 3, "disagree": 0}, "on_each_pair's_order": {"agree": 3, "disagree": 0}, "mean_difference": -49.8, "mean_absolute_difference_as_percent_of_the_mean_size": 6.4, "mean_absolute_difference_in_changes_between_members_as_percent_of_their_mean_size": 23.6}, "one-shot HSE06 against r²SCAN+rVV10": {"on_each_member's_sign": {"agree": 3, "disagree": 0}, "on_each_pair's_order": {"agree": 3, "disagree": 0}, "mean_difference": -169.0, "mean_absolute_difference_as_percent_of_the_mean_size": 21.8, "mean_absolute_difference_in_changes_between_members_as_percent_of_their_mean_size": 30.3}, "HSE06 against r²SCAN+rVV10": {"on_each_member's_sign": {"agree": 3, "disagree": 0}, "on_each_pair's_order": {"agree": 3, "disagree": 0}, "mean_difference": -171.0, "mean_absolute_difference_as_percent_of_the_mean_size": 22.1, "mean_absolute_difference_in_changes_between_members_as_percent_of_their_mean_size": 32.4}}}, {"quantity": "the film's gap, in eV", "methods_and_checks": ["Single points, in VASP unless another code is named, on r²SCAN+rVV10 structures that the learned potential PET-MAD searched, at 0 K with static nuclei. One-shot HSE06 is HSE06's energy and levels on r²SCAN+rVV10's orbitals, without self-consistency. The crystals' ionisation energies in HSE06, one-shot or self-consistent, against 9 from photoemission on oxides and GaN: 7% off on average (our mark is 10%), and 3 are too large in size; the changes between them are 71% off (mark 50%), and 24 of 27 go the right way. This missed our marks. A search with twice the effort, from another seed, found a lower form, by over 0.02 J/m², in 3 of 34 films with an ending or moved ions that keep their phase. The largest gain was 0.09 J/m², or 8% of their mean surface energy. The records give the forms so found, but a film with no such start may have missed as much. One-shot gaps are wider than self-consistent ones by 10% in TiO2, 32% in CeO2, and within 5% of them in our other compounds that had both."], "members": [{"member": "HfO2", "note": "The bare film that its change counts from is only metastable, 0.19 J/m² over one that has left the phase, in r²SCAN+rVV10. Its polar shift is only rough, and can be off by up to 40% of the crystal's. It's taken from its middle cations' bonded anions alone, as the film is too thin or too rearranged for their whole cages.", "r²SCAN+rVV10": 4.31, "one-shot HSE06": 5.38, "HSE06": 5.28}, {"member": "ZrO2", "note": "The bare film that its change counts from is only metastable, 0.19 J/m² over one that has left the phase, in r²SCAN+rVV10. Its polar shift is only rough, and can be off by up to 40% of the crystal's. It's taken from its middle cations' bonded anions alone, as the film is too thin or too rearranged for their whole cages.", "r²SCAN+rVV10": 4.06, "one-shot HSE06": 5.26, "HSE06": 5.17}, {"member": "Hf0.5Zr0.5O2", "note": "The bare film that its change counts from is only metastable, 0.17 J/m² over one that has left the phase, in r²SCAN+rVV10. Its polar shift is only rough, and can be off by up to 40% of the crystal's. It's taken from its middle cations' bonded anions alone, as the film is too thin or too rearranged for their whole cages.", "r²SCAN+rVV10": 4.26, "one-shot HSE06": 5.46, "HSE06": 5.36}], "agreement": {"margin": 0.05, "all methods": {"on_each_member's_sign": {"agree": 3, "disagree": 0}, "on_each_pair's_order": {"agree": 2, "disagree": 0, "too_close_to_tell": 1}}, "one-shot HSE06 against r²SCAN+rVV10": {"on_each_member's_sign": {"agree": 3, "disagree": 0}, "on_each_pair's_order": {"agree": 2, "disagree": 0, "too_close_to_tell": 1}, "mean_difference": 1.16, "mean_absolute_difference_as_percent_of_the_mean_size": 27.5, "mean_absolute_difference_in_changes_between_members_as_percent_of_their_mean_size": 52.0}, "HSE06 against r²SCAN+rVV10": {"on_each_member's_sign": {"agree": 3, "disagree": 0}, "on_each_pair's_order": {"agree": 2, "disagree": 0, "too_close_to_tell": 1}, "mean_difference": 1.06, "mean_absolute_difference_as_percent_of_the_mean_size": 25.2, "mean_absolute_difference_in_changes_between_members_as_percent_of_their_mean_size": 56.0}}}, {"quantity": "the crystal's ionisation energy through the film's faces, as their mean, in eV", "methods_and_checks": ["Single points, in VASP unless another code is named, on r²SCAN+rVV10 structures that the learned potential PET-MAD searched, at 0 K with static nuclei. One-shot HSE06 is HSE06's energy and levels on r²SCAN+rVV10's orbitals, without self-consistency. The crystals' ionisation energies in HSE06, one-shot or self-consistent, against 9 from photoemission on oxides and GaN: 7% off on average (our mark is 10%), and 3 are too large in size; the changes between them are 71% off (mark 50%), and 24 of 27 go the right way. This missed our marks. A search with twice the effort, from another seed, found a lower form, by over 0.02 J/m², in 3 of 34 films with an ending or moved ions that keep their phase. The largest gain was 0.09 J/m², or 8% of their mean surface energy. The records give the forms so found, but a film with no such start may have missed as much. One-shot gaps are wider than self-consistent ones by 10% in TiO2, 32% in CeO2, and within 5% of them in our other compounds that had both."], "members": [{"member": "HfO2", "note": "The bare film that its change counts from is only metastable, 0.19 J/m² over one that has left the phase, in r²SCAN+rVV10. Its polar shift is only rough, and can be off by up to 40% of the crystal's. It's taken from its middle cations' bonded anions alone, as the film is too thin or too rearranged for their whole cages.", "r²SCAN+rVV10": 7.64, "one-shot HSE06": 8.39, "HSE06": 8.39}, {"member": "ZrO2", "note": "The bare film that its change counts from is only metastable, 0.19 J/m² over one that has left the phase, in r²SCAN+rVV10. Its polar shift is only rough, and can be off by up to 40% of the crystal's. It's taken from its middle cations' bonded anions alone, as the film is too thin or too rearranged for their whole cages.", "r²SCAN+rVV10": 7.5, "one-shot HSE06": 8.25, "HSE06": 8.26}, {"member": "Hf0.5Zr0.5O2", "note": "The bare film that its change counts from is only metastable, 0.17 J/m² over one that has left the phase, in r²SCAN+rVV10. Its polar shift is only rough, and can be off by up to 40% of the crystal's. It's taken from its middle cations' bonded anions alone, as the film is too thin or too rearranged for their whole cages.", "r²SCAN+rVV10": 7.68, "one-shot HSE06": 8.43, "HSE06": 8.42}], "agreement": {"margin": 0.05, "all methods": {"on_each_member's_sign": {"agree": 3, "disagree": 0}, "on_each_pair's_order": {"agree": 2, "disagree": 0, "too_close_to_tell": 1}}, "one-shot HSE06 against r²SCAN+rVV10": {"on_each_member's_sign": {"agree": 3, "disagree": 0}, "on_each_pair's_order": {"agree": 2, "disagree": 0, "too_close_to_tell": 1}, "mean_difference": 0.75, "mean_absolute_difference_as_percent_of_the_mean_size": 9.9, "mean_absolute_difference_in_changes_between_members_as_percent_of_their_mean_size": 0.0}, "HSE06 against r²SCAN+rVV10": {"on_each_member's_sign": {"agree": 3, "disagree": 0}, "on_each_pair's_order": {"agree": 2, "disagree": 0, "too_close_to_tell": 1}, "mean_difference": 0.75, "mean_absolute_difference_as_percent_of_the_mean_size": 9.9, "mean_absolute_difference_in_changes_between_members_as_percent_of_their_mean_size": 11.1}}}, {"quantity": "the energy of the change from the bare film, against free HF and H2O at 0 K, in eV for each pair of charges", "methods_and_checks": ["Single points, in VASP unless another code is named, on r²SCAN+rVV10 structures that the learned potential PET-MAD searched, at 0 K with static nuclei. One-shot HSE06 is HSE06's energy and levels on r²SCAN+rVV10's orbitals, without self-consistency. It hasn't been checked against measurements. A search with twice the effort, from another seed, found a lower form, by over 0.02 J/m², in 3 of 34 films with an ending or moved ions that keep their phase. The largest gain was 0.09 J/m², or 8% of their mean surface energy. The records give the forms so found, but a film with no such start may have missed as much."], "members": [{"member": "HfO2", "note": "The bare film that its change counts from is only metastable, 0.19 J/m² over one that has left the phase, in r²SCAN+rVV10. Its polar shift is only rough, and can be off by up to 40% of the crystal's. It's taken from its middle cations' bonded anions alone, as the film is too thin or too rearranged for their whole cages.", "r²SCAN+rVV10": -3.776, "r²SCAN": -3.755, "PBEsol": -3.451, "LDA": -3.506, "one-shot HSE06": -3.628, "HSE06": -3.624}, {"member": "ZrO2", "note": "The bare film that its change counts from is only metastable, 0.19 J/m² over one that has left the phase, in r²SCAN+rVV10. Its polar shift is only rough, and can be off by up to 40% of the crystal's. It's taken from its middle cations' bonded anions alone, as the film is too thin or too rearranged for their whole cages.", "r²SCAN+rVV10": -3.484, "r²SCAN": -3.461, "PBEsol": -3.164, "LDA": -3.232, "one-shot HSE06": -3.358, "HSE06": -3.359}, {"member": "Hf0.5Zr0.5O2", "note": "The bare film that its change counts from is only metastable, 0.17 J/m² over one that has left the phase, in r²SCAN+rVV10. Its polar shift is only rough, and can be off by up to 40% of the crystal's. It's taken from its middle cations' bonded anions alone, as the film is too thin or too rearranged for their whole cages.", "r²SCAN+rVV10": -3.749, "r²SCAN": -3.722, "PBEsol": -3.39, "LDA": -3.42, "one-shot HSE06": -3.557, "HSE06": -3.547}], "agreement": {"margin": 0.03, "all methods": {"on_each_member's_sign": {"agree": 3, "disagree": 0}, "on_each_pair's_order": {"agree": 2, "disagree": 0, "too_close_to_tell": 1}}, "r²SCAN against r²SCAN+rVV10": {"on_each_member's_sign": {"agree": 3, "disagree": 0}, "on_each_pair's_order": {"agree": 2, "disagree": 0, "too_close_to_tell": 1}, "mean_difference": 0.0237, "mean_absolute_difference_as_percent_of_the_mean_size": 0.6, "mean_absolute_difference_in_changes_between_members_as_percent_of_their_mean_size": 2.1}, "PBEsol against r²SCAN+rVV10": {"on_each_member's_sign": {"agree": 3, "disagree": 0}, "on_each_pair's_order": {"agree": 2, "disagree": 0, "too_close_to_tell": 1}, "mean_difference": 0.335, "mean_absolute_difference_as_percent_of_the_mean_size": 9.1, "mean_absolute_difference_in_changes_between_members_as_percent_of_their_mean_size": 13.4}, "LDA against r²SCAN+rVV10": {"on_each_member's_sign": {"agree": 3, "disagree": 0}, "on_each_pair's_order": {"agree": 2, "disagree": 0, "too_close_to_tell": 1}, "mean_difference": 0.284, "mean_absolute_difference_as_percent_of_the_mean_size": 7.7, "mean_absolute_difference_in_changes_between_members_as_percent_of_their_mean_size": 26.4}, "one-shot HSE06 against r²SCAN+rVV10": {"on_each_member's_sign": {"agree": 3, "disagree": 0}, "on_each_pair's_order": {"agree": 2, "disagree": 0, "too_close_to_tell": 1}, "mean_difference": 0.155, "mean_absolute_difference_as_percent_of_the_mean_size": 4.2, "mean_absolute_difference_in_changes_between_members_as_percent_of_their_mean_size": 22.6}, "HSE06 against r²SCAN+rVV10": {"on_each_member's_sign": {"agree": 3, "disagree": 0}, "on_each_pair's_order": {"agree": 2, "disagree": 0, "too_close_to_tell": 1}, "mean_difference": 0.16, "mean_absolute_difference_as_percent_of_the_mean_size": 4.4, "mean_absolute_difference_in_changes_between_members_as_percent_of_their_mean_size": 26.4}}}, {"quantity": "the mean surface stress, in N/m", "methods_and_checks": ["Single points, in VASP unless another code is named, on r²SCAN+rVV10 structures that the learned potential PET-MAD searched, at 0 K with static nuclei. One-shot HSE06 is HSE06's energy and levels on r²SCAN+rVV10's orbitals, without self-consistency. It hasn't been checked against measurements. A search with twice the effort, from another seed, found a lower form, by over 0.02 J/m², in 3 of 34 films with an ending or moved ions that keep their phase. The largest gain was 0.09 J/m², or 8% of their mean surface energy. The records give the forms so found, but a film with no such start may have missed as much."], "members": [{"member": "HfO2", "note": "The bare film that its change counts from is only metastable, 0.19 J/m² over one that has left the phase, in r²SCAN+rVV10. Its polar shift is only rough, and can be off by up to 40% of the crystal's. It's taken from its middle cations' bonded anions alone, as the film is too thin or too rearranged for their whole cages.", "r²SCAN+rVV10": 1.07}, {"member": "ZrO2", "note": "The bare film that its change counts from is only metastable, 0.19 J/m² over one that has left the phase, in r²SCAN+rVV10. Its polar shift is only rough, and can be off by up to 40% of the crystal's. It's taken from its middle cations' bonded anions alone, as the film is too thin or too rearranged for their whole cages.", "r²SCAN+rVV10": 1.04}, {"member": "Hf0.5Zr0.5O2", "note": "The bare film that its change counts from is only metastable, 0.17 J/m² over one that has left the phase, in r²SCAN+rVV10. Its polar shift is only rough, and can be off by up to 40% of the crystal's. It's taken from its middle cations' bonded anions alone, as the film is too thin or too rearranged for their whole cages.", "r²SCAN+rVV10": 0.99}]}, {"quantity": "the vacuum's level beside the polarisation's negative face, over that beside its positive one, in eV", "methods_and_checks": ["Single points, in VASP unless another code is named, on r²SCAN+rVV10 structures that the learned potential PET-MAD searched, at 0 K with static nuclei. One-shot HSE06 is HSE06's energy and levels on r²SCAN+rVV10's orbitals, without self-consistency. It hasn't been checked against measurements. A search with twice the effort, from another seed, found a lower form, by over 0.02 J/m², in 3 of 34 films with an ending or moved ions that keep their phase. The largest gain was 0.09 J/m², or 8% of their mean surface energy. The records give the forms so found, but a film with no such start may have missed as much."], "members": [{"member": "HfO2", "note": "The bare film that its change counts from is only metastable, 0.19 J/m² over one that has left the phase, in r²SCAN+rVV10. Its polar shift is only rough, and can be off by up to 40% of the crystal's. It's taken from its middle cations' bonded anions alone, as the film is too thin or too rearranged for their whole cages.", "r²SCAN+rVV10": 0.69, "r²SCAN": 0.7, "PBEsol": 0.66, "LDA": 0.66}, {"member": "ZrO2", "note": "The bare film that its change counts from is only metastable, 0.19 J/m² over one that has left the phase, in r²SCAN+rVV10. Its polar shift is only rough, and can be off by up to 40% of the crystal's. It's taken from its middle cations' bonded anions alone, as the film is too thin or too rearranged for their whole cages.", "r²SCAN+rVV10": 0.69, "r²SCAN": 0.69, "PBEsol": 0.65, "LDA": 0.65}, {"member": "Hf0.5Zr0.5O2", "note": "The bare film that its change counts from is only metastable, 0.17 J/m² over one that has left the phase, in r²SCAN+rVV10. Its polar shift is only rough, and can be off by up to 40% of the crystal's. It's taken from its middle cations' bonded anions alone, as the film is too thin or too rearranged for their whole cages.", "r²SCAN+rVV10": 0.94, "r²SCAN": 0.94, "PBEsol": 0.88, "LDA": 0.87}], "agreement": {"margin": 0.05, "all methods": {"on_each_member's_sign": {"agree": 3, "disagree": 0}, "on_each_pair's_order": {"agree": 2, "disagree": 0, "too_close_to_tell": 1}}, "r²SCAN against r²SCAN+rVV10": {"on_each_member's_sign": {"agree": 3, "disagree": 0}, "on_each_pair's_order": {"agree": 2, "disagree": 0, "too_close_to_tell": 1}, "mean_difference": 0.00333, "mean_absolute_difference_as_percent_of_the_mean_size": 0.4, "mean_absolute_difference_in_changes_between_members_as_percent_of_their_mean_size": 4.0}, "PBEsol against r²SCAN+rVV10": {"on_each_member's_sign": {"agree": 3, "disagree": 0}, "on_each_pair's_order": {"agree": 2, "disagree": 0, "too_close_to_tell": 1}, "mean_difference": -0.0433, "mean_absolute_difference_as_percent_of_the_mean_size": 5.6, "mean_absolute_difference_in_changes_between_members_as_percent_of_their_mean_size": 12.0}, "LDA against r²SCAN+rVV10": {"on_each_member's_sign": {"agree": 3, "disagree": 0}, "on_each_pair's_order": {"agree": 2, "disagree": 0, "too_close_to_tell": 1}, "mean_difference": -0.0467, "mean_absolute_difference_as_percent_of_the_mean_size": 6.0, "mean_absolute_difference_in_changes_between_members_as_percent_of_their_mean_size": 16.0}}}, {"quantity": "the polar shift in the film's middle, as a percentage of the crystal's", "methods_and_checks": ["Single points, in VASP unless another code is named, on r²SCAN+rVV10 structures that the learned potential PET-MAD searched, at 0 K with static nuclei. One-shot HSE06 is HSE06's energy and levels on r²SCAN+rVV10's orbitals, without self-consistency. It hasn't been checked against measurements. A search with twice the effort, from another seed, found a lower form, by over 0.02 J/m², in 3 of 34 films with an ending or moved ions that keep their phase. The largest gain was 0.09 J/m², or 8% of their mean surface energy. The records give the forms so found, but a film with no such start may have missed as much."], "members": [{"member": "HfO2", "note": "The bare film that its change counts from is only metastable, 0.19 J/m² over one that has left the phase, in r²SCAN+rVV10. Its polar shift is only rough, and can be off by up to 40% of the crystal's. It's taken from its middle cations' bonded anions alone, as the film is too thin or too rearranged for their whole cages."}, {"member": "ZrO2", "note": "The bare film that its change counts from is only metastable, 0.19 J/m² over one that has left the phase, in r²SCAN+rVV10. Its polar shift is only rough, and can be off by up to 40% of the crystal's. It's taken from its middle cations' bonded anions alone, as the film is too thin or too rearranged for their whole cages."}, {"member": "Hf0.5Zr0.5O2", "note": "The bare film that its change counts from is only metastable, 0.17 J/m² over one that has left the phase, in r²SCAN+rVV10. Its polar shift is only rough, and can be off by up to 40% of the crystal's. It's taken from its middle cations' bonded anions alone, as the film is too thin or too rearranged for their whole cages."}]}]}